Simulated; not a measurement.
{"formula": "HfPd6Cu5", "space_group": "Cmmm", "property": "Bader charges", "method": {"name": "r²SCAN, with Bader's analysis of the density", "program": "our DFT code", "known_error": "In our tests on over 100 crystals, our DFT code's and VASP's mean charges of an element differed by 0.01 e in the median, and by about 0.3 e at most, in perchlorates, where our DFT code's match a calculation with all the electrons."}, "notes": ["Sites are numbered by element in the order of the structure's list, and are given only where an element's atoms differ by 0.05 e or more.", "A Bader charge is not an oxidation state: in a salt it's usually smaller, and in an alloy it also counts how the atoms share the space.", "Our own script averages the atoms' charges, and gives any maximum of the density on a bond between two like atoms of a non-metal or metalloid to those atoms.", "Electrons between the atoms, as in an electride, count as an atom's unless the density has a maximum there.", "The values leave out spin–orbit coupling."], "structure": {"cell": {"a": 4.036, "b": 12.025, "c": 6.884}, "sites": [["Hf", "2a", 0, 0, 0], ["Pd", "4l", 0, 0.5, 0.2568], ["Pd", "8n", 0, 0.1684, 0.2562], ["Cu", "2d", 0, 0, 0.5], ["Cu", "4i", 0, 0.3288, 0], ["Cu", "4j", 0, 0.3357, 0.5]], "relaxed_in": "r²SCAN", "starting_structure": "a calculated one from the Alexandria database"}, "values": {"mean_charges_e": {"Hf": 1.83, "Pd": -0.44, "Cu": 0.17}, "charges_of_unlike_sites_e": {"Pd1": -0.52, "Pd2": -0.41, "Cu1": 0.21, "Cu2": 0.1, "Cu3": 0.21}, "mean_basin_volumes_Å3": {"Hf": 12.0, "Pd": 16.3, "Cu": 11.5}}, "ground_state": {"method": "r²SCAN", "program": "our DFT code", "energy_above_hull_meV_per_atom": 30, "magnetic_order": "none"}, "run_times": {"this_property": ["Our DFT code, r²SCAN single point with Bader charges (12 atoms, 480 k-points): 2.3 min on 4 vCPUs (Intel Xeon)."]}}